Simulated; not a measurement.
{"formula": "ScMgCu4In2", "space_group": "P4/mmm", "property": "optical response and colour of a metal", "method": {"name": "r²SCAN", "program": "dft", "known_error": "In our tests on 21 metals, its reflectance near 633 nm missed the measured one by 4 percentage points in the median, but by 19 to 28 in copper, TiN and AuAl₂, and in an earlier test by 38 in VN."}, "notes": ["The spectrum is that of independent particles, without local fields or spin–orbit coupling. The free electrons' damping isn't calculated, but taken as 0.1 eV. The transitions between bands are smeared by 0.1 eV, and their lifetimes, which would smooth peaks and dips, are left out.", "A reflectance is a flat surface's at normal incidence, and the colour is that of its mirror reflection in daylight. They and ε are means over polarisations. The film is free-standing and has that mean ε, and the sunlight is AM1.5G. The sphere is far smaller than the wavelength, and a value for a range is a mean over photon energy. The dip is the lowest clear local minimum from 390 to 750 nm, and its place is only rough.", "r²SCAN puts the filled d bands of Cu too high, so any transitions from them begin too low, in a true metal by some tenths of an eV.", "The lowest plasmon is taken as the first energy at which ε₁ rises through zero with an ε₂ under 2, or under 5 if that zero is sharp. The strongest peak of energy loss can lie far higher. Over 8 eV ε₁ often grazes zero, so the plasmon can be many eV wide, and another zero could have counted. Its energy hasn't been tested against measurement."], "values": {"unscreened_plasma_energy_of_free_electrons_eV": 4.81, "least_unscreened_plasma_energy_over_polarisations_eV": 4.36, "polarisation_of_plasmon_and_onset": "across c", "lowest_plasmon_eV": 12.83, "interband_onset_eV": null, "reflectance_percent": {"450 nm": 48, "550 nm": 61, "633 nm": 64, "650 nm": 64}, "permittivity_at_633_nm": {"ε1": -6.8, "ε2": 24}, "dip_in_reflectance": {"wavelength_nm": 430, "reflectance_percent": 46}, "interband_ε2": {"0.5 eV": 68, "0.75 eV": 39, "1 eV": 35, "1.25 eV": 30, "1.5 eV": 32, "2 eV": 23, "3 eV": 14, "5 eV": 7.1}, "plasmonic_quality_−ε1/ε2_at_633_nm": 0.29, "colour_CIELAB": {"L*": 82, "a*": -1, "b*": 11, "C*": 12}, "sunlight_absorbed_by_an_opaque_piece_percent": 37, "daylight_through_a_10_nm_film_percent": 24, "width_of_hyperbolic_range_eV": 0.0, "absorption_of_a_small_sphere_in_water_um2_per_um3": {"400 to 700 nm": 17, "700 to 1350 nm": 4.8}, "mean_interband_ε2_from_800_to_2500_nm": 38}, "structure": {"cell": {"a": 4.488, "c": 6.327}, "sites": [["Sc", "1a", 0, 0, 0], ["Mg", "1d", 0.5, 0.5, 0.5], ["Cu", "4i", 0, 0.5, 0.2504], ["In", "1b", 0, 0, 0.5], ["In", "1c", 0.5, 0.5, 0]], "relaxed_in": "r²SCAN", "starting_structure": "a calculated one from the Open Quantum Materials Database"}, "ground_state": {"method": "r²SCAN", "program": "dft", "energy_above_hull_meV_per_atom": 61, "magnetic_order": "none"}, "notes_on_the_results": {"notes": ["The free electrons' plasma energy is 4.81 eV (5.0 across c and 4.4 along c). The plasmon is given for light polarised across c, where the crystal conducts best. That polarisation's ε₁ first rises through zero at 1.67 eV, but with an ε₂ of 22 that is too damped to count as a plasmon. The lowest zero that is sharp, or has little loss, is the plasmon at 12.83 eV.", "Up to 8 eV, the mean ε₂ of the transitions between bands has a local peak of 15 at 3.6 eV. For light polarised across c, the ε₂ of the transitions between bands is already over 1 at 0.3 eV, the lowest energy that is looked at, so no onset is given. A clear window, in which it stays under 1 just above the plasmon, is looked for only where the plasmon lies under 5 eV.", "At 633 nm, by axis, ε is −2.8 + 28i across c and −15 + 16i along c. Depending on the polarisation, it reflects 61% across c and 72% along c, a contrast of 11 points.", "The absorption of a small sphere of it in water has no strong, clear peak between 0.5 and 5 eV, but rises to 75 μm² per μm³ by 5 eV. The sphere's plasmon needs ε₁ near −3.5 and a small ε₂.", "From 2.89 eV to 3.43 eV, ε₁ is negative for one polarisation and positive for another, and that is the widest of several such stretches. But to count as hyperbolic it has to be larger in size than ε₂ in both, and no such range is 0.05 eV wide. Within that stretch it comes nearest at 3.17 eV, where ε is −1.6 + 16i across c and 1.2 + 12i along c."]}, "run_times": {"this_property": ["r²SCAN single point with independent-particle optics (8 atoms, 490 k-points, 245-point k-mesh for the optics, 108 bands, k·p interpolation between the k-points): 77 s on 4 vCPUs (AMD EPYC)."]}}